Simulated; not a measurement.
{"formula": "As2O3", "space_group": "P2_1/c", "property": "an insulator's quasiparticle gap, as photoemission measures it", "method": {"name": "G₀W₀, starting from the crystal as relaxed in r²SCAN+rVV10", "program": "dft", "settings": {"start": "PBE"}, "as_run": ["G₀W₀ from PBE, by the DFT code, on the structure that r²SCAN+rVV10 relaxed in the DFT code, with the screening's full dependence on frequency and without spin–orbit coupling or phonons."], "by_quantity": ["band gap, least direct gap: G₀W₀ from PBE"], "in_general": "One step of many-body perturbation theory corrects a starting functional's band edges for screened exchange and correlation. Excitons, phonons and spin–orbit coupling, which usually lower absorption edges, are left out. Started from r²SCAN it averaged 0.1 eV above 24 simple solids' measured gaps, and started from HSE06 0.3, scattering by 0.2. From r²SCAN, shallow filled d levels left gaps too narrow, by 1.4 eV in CuCl and 0.5 in ZnO, probably partly because our basis is incomplete. The DFT code calculates the quasiparticle levels. Our own scripts extrapolate them in plane waves and k-points, interpolate the corrections onto the crystal's denser bands, and for heavy atoms may estimate spin–orbit coupling from its effect in r²SCAN.", "caveats": ["One step of GW depends on its start. From PBE it usually leaves gaps too narrow, most with shallow filled d levels, or where it more than doubles PBE's gap."]}, "notes": ["G₀W₀ from PBE, by the DFT code, on the structure that r²SCAN+rVV10 relaxed in the DFT code, with the screening's full dependence on frequency and without spin–orbit coupling or phonons."], "caution": "Some of these results are doubtful; see the notes after them.", "values": {"band_gap_by_G₀W₀_from_PBE_in_eV": 5.72, "least_direct_gap_by_G₀W₀_from_PBE_in_eV": 5.88, "excess_of_the_least_direct_gap_over_the_band_gap_by_G₀W₀_from_PBE_in_eV": 0.15}, "structure": {"cell": {"a": 4.525, "b": 12.844, "c": 6.68, "beta": 127.92}, "sites": [["As", "4e", 0.1551, 0.1481, 0.1493], ["As", "4e", 0.2852, 0.099, 0.7413], ["O", "4e", -0.0006, 0.5997, 0.6564], ["O", "4e", 0.1408, 0.2176, 0.5678], ["O", "4e", 0.3129, 0.6399, 0.4491]], "relaxed_in": "r²SCAN+rVV10", "starting_structure": "a measured one from the Crystallography Open Database"}, "notes_on_the_results": {"notes": ["Band gap by G₀W₀: 5.72 eV, indirect, from a point near k = (0.09, 0.06, 0.02) to a point near k = (0.38, 0, −0.63). The least direct gap is 5.88 eV, at a point near k = (0.32, 0, −0.61). Here k is in the reciprocal axes of the conventional cell.", "In PBE, G₀W₀'s two edge states lie 3.83 eV apart. With bare exact exchange in place of PBE's exchange and correlation they would lie 11.8 eV apart, so screening takes back 6.1 eV. The quasiparticles' weights Z are 0.77 at the top and 0.81 at the bottom.", "Convergence: 18 k-points, with the screening and the empty bands cut off at 100 eV, give an unconverged 5.38 eV. Extrapolating the mesh, from 10 and 18 points, changes that by −0.01 eV. Extrapolating the basis, by runs with harder PAW files and cutoffs of up to 260 eV on a coarser mesh, and by a remainder that is fitted to higher cutoffs in small cells, changes it by +0.36 eV. An edge lies between the mesh's points, where the correction is interpolated. The numerical error is about ±0.08 eV, mostly from the basis.", "Spin–orbit coupling changes r²SCAN's gap by under 0.02 eV."], "on_the_method": {"caveats": ["An edge lies between the mesh's points, where the correction is interpolated. The numerical error is about ±0.08 eV, mostly from the basis."], "uncertainty_of_the_calculation": {"band gap": "0.08 eV"}}}, "run_times": {"this_calculation": ["G₀W₀@PBE quasiparticle energies with their ground state, 3 runs (20 atoms): from 67 s (4 k-points, 792 bands, 100 eV screening cutoff) to 5.0 min (10 k-points, 792 bands, 100 eV screening cutoff) on 4 vCPUs (AMD EPYC), summing to 8.2 min.", "G₀W₀@PBE quasiparticle energies with their ground state, 2 runs (20 atoms): 2.5 min (4 k-points, 1,570 bands, 165 eV screening cutoff) and 6.1 min (18 k-points, 792 bands, 100 eV screening cutoff) on 16 vCPUs (AMD EPYC).", "G₀W₀@PBE quasiparticle energies with their ground state (20 atoms, 4 k-points, 3,012 bands, 260 eV screening cutoff): 21 min on 60 vCPUs (Intel Xeon).", "r²SCAN+rVV10 single point with band energies (20 atoms, 30 k-points, bands at 13 k-points): 4 s on 16 vCPUs (AMD EPYC).", "r²SCAN single point (20 atoms, 30 k-points): 7 s on 4 vCPUs (AMD EPYC).", "r²SCAN single point (20 atoms, 120 k-points): 7 s on 16 vCPUs (AMD EPYC).", "r²SCAN single point with band energies, 3 runs (20 atoms, 30 k-points): from 7 s (bands at 45 k-points) to 24 s (bands at 55 k-points) on 16 vCPUs, summing to 42 s.", "r²SCAN single point with band energies (20 atoms, 30 k-points, bands at 5 k-points): 8 s on 4 vCPUs (AMD EPYC).", "r²SCAN+SOC single point with band energies (20 atoms, 30 k-points, with a search for the band edges over many further k-points): 31 s on 16 vCPUs (Intel Xeon).", "Together these used 25 vCPU-hours."]}}